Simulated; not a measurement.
{"formula": "LaPtCuSn2", "space_group": "P4/nmm", "property": "Bader charges", "method": {"name": "r²SCAN, with Bader's analysis of the density", "program": "our DFT code", "known_error": "In our tests on over 100 crystals, our DFT code's and VASP's mean charges of an element differed by 0.01 e in the median, and by about 0.3 e at most, in perchlorates, where our DFT code's match a calculation with all the electrons."}, "notes": ["Sites are numbered by element in the order of the structure's list, and are given only where an element's atoms differ by 0.05 e or more.", "A Bader charge is not an oxidation state: in a salt it's usually smaller, and in an alloy it also counts how the atoms share the space.", "Our own script averages the atoms' charges, and gives any maximum of the density on a bond between two like atoms of a non-metal or metalloid to those atoms.", "Electrons between the atoms, as in an electride, count as an atom's unless the density has a maximum there.", "The values leave out spin–orbit coupling."], "values": {"mean_charges_e": {"La": 1.6, "Pt": -1.52, "Cu": -0.38, "Sn": 0.15}, "charges_of_unlike_sites_e": {"Sn1": 0.52, "Sn2": -0.23}, "mean_basin_volumes_Å3": {"La": 23.2, "Pt": 26.4, "Cu": 17.2, "Sn": 22.0}}, "structure": {"origin_choice": 2, "cell": {"a": 4.522, "c": 10.839}, "sites": [["La", "2c", 0.25, 0.25, 0.2395], ["Pt", "2c", 0.25, 0.25, 0.633], ["Cu", "2a", 0.75, 0.25, 0], ["Sn", "2b", 0.75, 0.25, 0.5], ["Sn", "2c", 0.25, 0.25, 0.8769]], "relaxed_in": "r²SCAN", "starting_structure": "a calculated one from the Open Quantum Materials Database"}, "ground_state": {"method": "r²SCAN", "program": "our DFT code", "energy_above_hull_meV_per_atom": 1, "magnetic_order": "none"}, "run_times": {"this_property": ["Our DFT code, r²SCAN single point with Bader charges (10 atoms, 384 k-points): 48 s on 4 vCPUs (Intel Xeon)."]}}